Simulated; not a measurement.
{"formula": "Li2PdNpO6", "space_group": "R3", "property": "effective masses", "method": {"name": "r²SCAN without spin–orbit coupling or phonons, as the bare bands' conductivity masses, averaged over each edge's carriers at 300 K", "program": "The DFT code and BoltzTraP2 26.3.1"}, "notes": ["A carrier's mass is the harmonic mean over directions.", "The distance to the next band is the least at one k-point, among the states within 0.1 eV of the edge.", "A density-of-states mass is that of one band with both spins which would hold as many carriers.", "The moments are held in their order, which a real crystal may have lost at 300 K. Another order, even of nearly the same energy, can halve or double a heavy mass.", "Values are capped at 50 mₑ. A heavier mass is only rough, and the interpolation's noise can make it far too light.", "In reality an actinide's 5f bands are much changed by spin–orbit coupling and by correlation, which are left out, so the figures for any edge that is made of them are only a rough guide.", "Coordinates of k are in the reciprocal axes of the conventional cell.", "The remaining notes are on the crystal's structure and ground state.", "A partly filled 5f shell has several states in r²SCAN, and a calculation can end in one that is up to 0.1 eV per atom above the lowest, with another gap and another ranking of the magnetic orders.", "The ground state's moments on neptunium are the spins alone, without the orbital moments that spin–orbit coupling brings. The real moments on neptunium, and their order, may be quite different, or they may vanish.", "r²SCAN puts the filled 5f levels of neptunium too high and the empty ones too low, so the real gap may be much wider than r²SCAN's, as it was by 1.5 to 2 eV in our tests of three dioxides.", "r²SCAN can choose the wrong magnetic order, or give one to a crystal that really has none."], "caution": "Some of these results are doubtful; see the notes after them.", "values": {"electron_mass_mₑ": 1.8, "electron_masses_by_direction_mₑ": {"in the ab plane": 2.4, "along c": 1.1}, "electron_density_of_states_mass_mₑ": 2.7, "effective_density_of_conduction_states_at_300_K_per_cm3": 1.1e+20, "conduction_bottom_at": "zone-boundary point k = (0.5, 0, 0.5)", "distance_to_the_next_conduction_band_of_its_spin_eV": 0.43, "distance_to_the_conduction_bottom_of_the_other_spin_eV": 0.29, "hole_mass_mₑ": "over 50", "hole_masses_by_direction_mₑ": {"in the ab plane": "over 50", "along c": "over 50"}, "hole_density_of_states_mass_mₑ": 19, "effective_density_of_valence_states_at_300_K_per_cm3": 2.1e+21, "valence_top_at": "zone-boundary point k = (0, 0, 1.5)", "distance_to_the_next_valence_band_of_its_spin_eV": 0.18, "distance_to_the_valence_top_of_the_other_spin_eV": 0.26}, "structure": {"cell": {"a": 5.199, "c": 13.938}, "sites": [["Li", "3a", 0, 0, 0], ["Li", "3a", 0, 0, 0.501], ["Pd", "3a", 0, 0, 0.213], ["Np", "3a", 0, 0, 0.7141], ["O", "9b", 0.0351, 0.338, 0.2916], ["O", "9b", 0.0412, 0.6899, 0.7936]], "relaxed_in": "r²SCAN", "starting_structure": "a calculated one from the Alexandria database"}, "ground_state": {"method": "r²SCAN", "program": "dft", "energy_above_hull_meV_per_atom": 53, "magnetic_order": "ferromagnetic"}, "notes_on_the_results": {"notes": ["Holes, whose edge lies at the zone-boundary point k = (0, 0, 1.5): 85 mₑ in the ab plane and 990 along c, with a harmonic mean of 120. Their density-of-states mass, that of one band with both spins which would hold as many carriers as all their valleys do, is 18.9 mₑ. At the edge's own wavevector, the next band of its spin lies 0.44 eV lower. Among the states within 0.1 eV of the edge, that vertical distance falls to about 0.18 eV. The other spin's edge lies about 0.26 eV lower.", "HSE06 puts the valence top at zone-boundary point k = (0, 0.5, 1), so the holes' masses may differ from these.", "The gap of these bands, 0.98 eV, is well under HSE06's, 2.35, so their edges may be other states than the real ones, or have other shapes."], "on_the_method": {"known_error": "We have no test on magnets or on bands as narrow as its holes', whose masses depend strongly on the functional, and whose real carriers often hop as small polarons."}}, "run_times": {"this_property": ["r²SCAN single point with band energies, 5 runs (10 atoms, 432 k-points, spin-polarised): from 16 s (bands at 294 k-points) to 62 s (bands at 320 k-points) on 16 vCPUs, summing to 2.7 min.", "BoltzTraP2, band interpolation and Boltzmann transport (10 atoms, 8 bands, 592 irreducible k-points): 11 s on 4 vCPUs (AMD EPYC).", "Together these used 43 vCPU-minutes."]}}